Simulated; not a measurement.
{"formula": "Ba2Au3ZnBi4", "space_group": "P-4m2", "property": "optical response and colour of a metal", "method": {"name": "r²SCAN+rVV10", "program": "dft", "known_error": "In our tests on 21 metals, its reflectance near 633 nm missed the measured one by 4 percentage points in the median, but by 19 to 28 in copper, TiN and AuAl₂, and in an earlier test by 38 in VN."}, "notes": ["The spectrum is that of independent particles, without local fields or spin–orbit coupling. The free electrons' damping isn't calculated, but taken as 0.1 eV. The transitions between bands are smeared by 0.1 eV, and their lifetimes, which would smooth peaks and dips, are left out.", "A reflectance is a flat surface's at normal incidence, and the colour is that of its mirror reflection in daylight. They and ε are means over polarisations. The film is free-standing and has that mean ε, and the sunlight is AM1.5G. The sphere is far smaller than the wavelength, and a value for a range is a mean over photon energy.", "r²SCAN+rVV10 puts the filled d bands of Au too high, so any transitions from them begin too low, in a true metal by some tenths of an eV.", "The lowest plasmon is taken as the first energy at which ε₁ rises through zero with an ε₂ under 2, or under 5 if that zero is sharp. The strongest peak of energy loss can lie far higher. Over 8 eV ε₁ often grazes zero, so the plasmon can be many eV wide, and another zero could have counted. Its energy hasn't been tested against measurement."], "values": {"unscreened_plasma_energy_of_free_electrons_eV": 3.59, "least_unscreened_plasma_energy_over_polarisations_eV": 1.34, "polarisation_of_plasmon_and_onset": "across c", "lowest_plasmon_eV": 10.72, "interband_onset_eV": null, "reflectance_percent": {"450 nm": 50, "550 nm": 50, "633 nm": 51, "650 nm": 52}, "permittivity_at_633_nm": {"ε1": 0.9, "ε2": 18}, "interband_ε2": {"0.5 eV": 45, "0.75 eV": 27, "1 eV": 18, "1.25 eV": 20, "1.5 eV": 20, "2 eV": 17, "3 eV": 14, "5 eV": 6.5}, "colour_CIELAB": {"L*": 76, "a*": 0, "b*": 0, "C*": 1}, "sunlight_absorbed_by_an_opaque_piece_percent": 44, "daylight_through_a_10_nm_film_percent": 26, "width_of_hyperbolic_range_eV": 0.13, "absorption_of_a_small_sphere_in_water_um2_per_um3": {"400 to 700 nm": 16, "700 to 1350 nm": 5.9}, "mean_interband_ε2_from_800_to_2500_nm": 24}, "structure": {"cell": {"a": 5.013, "c": 11.327}, "sites": [["Ba", "2g", 0, 0.5, 0.2371], ["Au", "1a", 0, 0, 0], ["Au", "2g", 0, 0.5, 0.6318], ["Zn", "1b", 0.5, 0.5, 0], ["Bi", "1c", 0.5, 0.5, 0.5], ["Bi", "1d", 0, 0, 0.5], ["Bi", "2g", 0, 0.5, 0.8768]], "relaxed_in": "r²SCAN+rVV10", "starting_structure": "a calculated one from the Alexandria database"}, "ground_state": {"method": "r²SCAN+rVV10", "program": "dft", "energy_above_hull_meV_per_atom": 64, "magnetic_order": "none"}, "notes_on_the_results": {"notes": ["The free electrons' plasma energy is 3.59 eV (4.3 across c and 1.3 along c). The plasmon is given for light polarised across c, where the crystal conducts best. That polarisation's ε₁ first rises through zero at 2.07 eV, but with an ε₂ of 15 that is too damped to count as a plasmon. The lowest zero that is sharp, or has little loss, is the plasmon at 10.72 eV.", "For light polarised across c, the ε₂ of the transitions between bands is already over 1 at 0.3 eV, the lowest energy that is looked at, so no onset is given. A clear window, in which it stays under 1 just above the plasmon, is looked for only where the plasmon lies under 5 eV.", "At 633 nm, by axis, ε is −1.3 + 15i across c and 5.2 + 22i along c.", "The absorption of a small sphere of it in water has no strong, clear peak between 0.5 and 5 eV, but rises to 80 μm² per μm³ by 5 eV. The sphere's plasmon needs ε₁ near −3.5 and a small ε₂.", "From 0.3 eV, the lowest energy that is looked at, to 0.43 eV the crystal is hyperbolic: ε₁ is negative for one polarisation and positive for another, and in both larger in size than ε₂. The loss matters least at 0.36 eV, where ε is −150 + 124i across c and 28 + 24i along c. Its upper end is set by the positive ε₁, and just beyond it ε is 27 + 27i along c.", "The remaining notes are on the crystal's structure and ground state.", "Spin–orbit coupling takes the ground state's density of states at the Fermi level from 0.21 to 0.27 per eV per atom."]}, "run_times": {"this_property": ["r²SCAN+rVV10 single point with independent-particle optics (10 atoms, 216 k-points, 164 bands, k·p interpolation between the k-points): 2.5 min on 4 vCPUs (AMD EPYC)."]}}